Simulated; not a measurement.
{"formula": "TmFe2Si2", "space_group": "I4/mmm", "property": "surface energy and work function", "of": {"face": "(1 0 1)", "terminations": ["Tm, with Fe at 0.90 Å beneath it as cut", "Fe, with Si at 0.49 Å beneath it as cut"]}, "method": {"name": "r²SCAN on a slab", "program": "our DFT code", "known_error": "In our r²SCAN tests on four faces of Fe and Ni, work functions were 0.25 to 1.0 eV too low, and Fe's mean surface energy matched measurement; other magnets' are untested."}, "notes": ["The slab was started in the crystal's magnetic order, and no other was tried at the face.", "The surface stress is rough: in our test on one face of a metal, it went from 0.8 to 1.9 N/m with the mesh and the thickness.", "The moments are sizes, for each element's outermost atoms, however deep those lie. Each is within a sphere whose radius is about 0.4 of its atom's shortest bond, so a change in that bond at the face changes the value by that alone.", "The cut breaks 18.9 Tm–Fe (3.23 Å), 18.9 Tm–Si (2.94 Å), 9.4 Fe–Fe (2.70 Å) and 9.4 Fe–Si (2.38 Å) bonds per nm², for the two new faces together.", "The slab's two sides differ, so its energy and stress are their means, and any pair of numbers is in the order of the terminations.", "The slab is bare and stoichiometric. A learned potential (PET-OMat) chose its cut and starting positions, from which r²SCAN relaxed it, with its middle held. A reconstruction may have been missed, and no other thickness was tried.", "The remaining notes are on the crystal's structure and ground state.", "Tm is calculated as trivalent, with its 4f electrons held in the core, so their moment and levels are left out. Its PAW file is pslibrary's, regenerated with an added f projector that was set by agreement with VASP.", "r²SCAN can give a metal moments that are too large, or that the real one lacks, and can choose the wrong order."], "structure": {"cell": {"a": 3.817, "c": 10.414}, "sites": [["Tm", "2a", 0, 0, 0], ["Fe", "4d", 0, 0.5, 0.25], ["Si", "4e", 0, 0, 0.3871]], "relaxed_in": "r²SCAN", "starting_structure": "a calculated one from the Materials Project", "slab": {"atoms": 15, "thickness_A": 10.8, "surface_cell": {"a": 3.82, "b": 5.86, "gamma": 109.0}}}, "values": {"mean_surface_energy_J_per_m2": 2.04, "work_function_eV": [2.67, 4.44], "mean_tensile_surface_stress_averaged_over_directions_N_per_m": -0.2, "outer_atoms_move_out_from_slab_middle_A": [{"Tm": -0.23}, {"Fe": -0.38}], "moment_within_spheres_of_topmost_atoms_μB": [{"Fe": 2.54}, {"Fe": 2.5}], "their_moment_within_spheres_in_the_crystal_μB": [{"Fe": 2.56}, {"Fe": 2.56}]}, "ground_state": {"method": "r²SCAN", "program": "our DFT code", "energy_above_hull_meV_per_atom": 0, "magnetic_order_without_4f_moments": "ferromagnetic"}, "notes_on_the_results": {"notes": ["Another cut of this face gives 2.06 J/m²."]}, "run_times": {"this_property": ["The learned potential PET-OMat, first guess at the structure, which DFT may not use (5 atoms): 7 s on 4 vCPUs (AMD EPYC).", "The learned potential PET-OMat, screening and relaxations of candidate slabs, 3 runs (at most 96 atoms): from 33 s (1 face) to 2.1 min (12 faces) on 16 vCPUs (AMD EPYC), summing to 4.0 min.", "Our DFT code, r²SCAN relaxation in a fixed cell, 5 runs (spin-polarised, cell with vacuum): from 46 s (30 atoms, 49 k-points, 5 steps) to 4.5 min (30 atoms, 40 k-points, 6 steps) on 16 vCPUs, summing to 12 min.", "Our DFT code, r²SCAN single point, 9 runs (spin-polarised): from 20 s (5 atoms, 2,925 k-points) to 4.4 min (30 atoms, 75 k-points, cell with vacuum) on 16 vCPUs, summing to 13 min.", "Our DFT code, r²SCAN single point (5 atoms, 2,730 k-points, spin-polarised): 4.4 min on 4 vCPUs (Intel Xeon).", "Together these used 8.1 vCPU-hours.", "These runs were for 5 cuts of its faces together."]}}